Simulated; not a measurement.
{"formula": "CsCuCrTeSe2", "space_group": "P2_1/m", "property": "band gap", "method": {"name": "HSE06, without phonons or spin–orbit coupling", "program": "dft", "known_error": "In our tests HSE06 left no gap in two magnets that are measured to have one of about 1 eV or more."}, "notes": ["The calculation keeps the crystal's symmetry, so it could miss a gap that needs orbitals or charges to order, or atoms to pair.", "The remaining notes are on the crystal's structure and ground state.", "Without a U, r²SCAN+rVV10 can turn an insulating sulfide or selenide with moments into a metal, as r²SCAN did GaV₄S₈ in our tests, though most such metals had no gap in HSE06 either.", "r²SCAN+rVV10 can give a metal moments that are too large, or that the real one lacks, and can choose the wrong order."], "caution": "The crystal's structure or ground state is in some doubt; see the notes after the results.", "values": {"band_gap_eV": 0.0}, "structure": {"cell": {"a": 9.128, "b": 3.766, "c": 10.28, "beta": 115.37}, "sites": [["Cs", "2e", 0.009, 0.25, 0.2344], ["Cu", "2e", 0.5301, 0.25, 0.601], ["Cr", "2e", 0.473, 0.25, 0.1431], ["Te", "2e", 0.681, 0.25, 0.4372], ["Se", "2e", 0.3481, 0.25, 0.8731], ["Se", "2e", 0.7121, 0.25, 0.8495]], "relaxed_in": "r²SCAN+rVV10", "starting_structure": "a calculated one from the Open Quantum Materials Database"}, "ground_state": {"method": "r²SCAN+rVV10", "program": "dft", "energy_above_hull_meV_per_atom": 24, "band_gap_eV": 0.0, "band_gap_with_spin_orbit_eV": 0.0, "magnetic_order": "ferromagnetic", "kind_of_order_is_decided_in_this_method": false}, "notes_on_the_results": {"notes": ["Neither spin has a gap at the Fermi level in HSE06.", "The remaining notes are on the crystal's structure and ground state.", "The magnetic order is undecided, since the lowest states are too close to rank with confidence."]}, "run_times": {"this_property": ["HSE06 single point with band energies (12 atoms, 63 k-points, bands at 14 k-points, spin-polarised): 3.1 min on 16 vCPUs (Intel Xeon).", "HSE06 single point with band energies (12 atoms, 63 k-points, bands at 14 k-points, spin-polarised): 99 s on 32 vCPUs (Intel Xeon).", "PBEsol+U single point, 6 runs (12 atoms, 12 k-points, spin-polarised): 9 to 34 s each on 4 vCPUs (Intel Xeon), summing to 2.5 min.", "PBEsol+U search for the lowest filling of the orbitals (12 atoms, 12 k-points, spin-polarised, light settings): 37 s on 4 vCPUs (Intel Xeon).", "Together these used 1.9 vCPU-hours."]}}